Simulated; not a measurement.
{"formula": "AgCrSe2", "space_group": "P-3m1", "property": "orbital make-up of the electronic states", "method": {"name": "r²SCAN, with Löwdin's projections of the states", "program": "our DFT code", "known_error": "In our tests on 61 crystals, our DFT code and VASP agreed within 0.05 eV on a centre and 1 point on a share nine times in ten, but another choice of orbitals often changes a share by 10 to 60% of itself, and typically moves a centre by 0.1 eV, or by 0.3 for an early metal's d and 0.7 for a metal's p."}, "notes": ["Our DFT code projects the states on free atoms' orbitals, made orthogonal by Löwdin's method, and our own script averages over energy, so counts and shares are approximate.", "A shell's centre is the mean energy of the middle 80% of its filled states, over all its element's atoms, and its marks are the means around their 10% and 90% points. Its count includes its share of the bonds, so a formally empty shell has one too.", "Energies are from the valence-band top, and states are counted down to −12 eV, or −17 for Cr 3d and Se 4p. A shell may have gaps between its marks, so its centre is a mean and needn't be a level. Weight in a distant band can pull a mark far out, and the centre too.", "The shares of the highest filled and the lowest empty state are means over any states that are degenerate with them. Those within 0.3 eV can differ, since a flatter band nearby can outweigh that state.", "The rest of the states lies in shells that aren't named, such as most elements' outer s, or in no orbital, as between the atoms. Most metals' empty p shells aren't projected on, so their neighbours' counts and shares take in part of that weight.", "These states are calculated without spin–orbit coupling, which would split Se 4p.", "The remaining notes are on the crystal's structure and ground state.", "The crystal lies 15 meV per atom above another structure of this formula, a measured one (COD 9012117) in space group R3m.", "r²SCAN can choose the wrong magnetic order, or give one to a crystal that really has none."], "caution": "The crystal's structure or ground state is in some doubt; see the notes after the results.", "structure": {"cell": {"a": 3.749, "c": 6.522}, "sites": [["Ag", "1a", 0, 0, 0], ["Cr", "1b", 0, 0, 0.5], ["Se", "2d", "1/3", "2/3", 0.2879]], "relaxed_in": "r²SCAN", "starting_structure": "a calculated one from the Open Quantum Materials Database"}, "values": {"filled_shells": {"Ag 4d": {"electrons_per_atom": 9.9, "centre_eV": -3.82, "lower_mark_eV": -4.8, "upper_mark_eV": -2.2}, "Cr 3d": {"electrons_per_atom": 4.7, "centre_eV": -2.38, "lower_mark_eV": -5.0, "upper_mark_eV": -1.2}, "Se 4p": {"electrons_per_atom": 4.7, "centre_eV": -3.29, "lower_mark_eV": -5.4, "upper_mark_eV": -0.9}}, "shares_within_0.3_eV_of_the_valence_band_top_percent": {"Se 4p": 77, "Ag 4d": 13, "Cr 3d": 8, "the rest": 3}, "shares_within_0.3_eV_of_the_conduction_band_bottom_percent": {"Cr 3d": 58, "Se 4p": 18, "Ag 4d": 1, "the rest": 23}, "shares_of_the_highest_filled_state_percent": {"Se 4p": 87, "Ag 4d": 11, "the rest": 2}, "shares_of_the_lowest_empty_state_percent": {"Cr 3d": 66, "Se 4p": 8, "Ag 4d": 1, "the rest": 26}, "other_spins_edge_below_the_valence_band_top_eV": 0.09, "other_spins_edge_above_the_conduction_band_bottom_eV": 1.03, "top_and_bottom_have_opposite_spins": false}, "ground_state": {"method": "r²SCAN", "program": "our DFT code", "energy_above_hull_meV_per_atom": 15, "magnetic_order": "ferromagnetic"}, "notes_on_the_results": {"notes": ["The remaining notes are on the crystal's structure and ground state.", "The gap depends on the magnetic order: on the k-points of the final runs in r²SCAN, an order with opposed spins at +2.5 meV per Cr has a gap about 0.3 eV wider than the given order's.", "Calculated moments can open a gap as narrow as this crystal's in one that is really a metal, as r²SCAN's do in TaSe₂, though a real gap may also be wider."]}, "run_times": {"this_property": ["Our DFT code, r²SCAN single point with density of states (4 atoms, 405 k-points, 2,601-point k-mesh for the density of states, spin-polarised): 12 s on 16 vCPUs (Intel Xeon)."]}}